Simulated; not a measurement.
{"formula": "Li2ZrBr6", "space_group": "P-31m", "property": "orbital make-up of the electronic states", "method": {"name": "r²SCAN+rVV10, with Löwdin's projections of the states", "program": "our DFT code", "known_error": "In our tests on 61 crystals, our DFT code and VASP agreed within 0.05 eV on a centre and 1 point on a share nine times in ten, but another choice of orbitals often changes a share by 10 to 60% of itself, and typically moves a centre by 0.1 eV, or by 0.3 for an early metal's d and 0.7 for a metal's p."}, "notes": ["Our DFT code projects the states on free atoms' orbitals, made orthogonal by Löwdin's method, and our own script averages over energy, so counts and shares are approximate.", "A shell's centre is the mean energy of the middle 80% of its filled states, over all its element's atoms, and its marks are the means around their 10% and 90% points. Its count includes its share of the bonds, so a formally empty shell has one too.", "Energies are from the valence-band top, and states are counted down to −17 eV. A shell may have gaps between its marks, so its centre is a mean and needn't be a level. Weight in a distant band can pull a mark far out, and the centre too.", "The shares of the highest filled and the lowest empty state are means over any states that are degenerate with them. Those within 0.3 eV can differ, since a flatter band nearby can outweigh that state.", "The rest of the states lies in shells that aren't named, such as most elements' outer s, or in no orbital, as between the atoms. Most metals' empty p shells aren't projected on, so their neighbours' counts and shares take in part of that weight.", "These states are calculated without spin–orbit coupling, which would split Br 4p.", "The remaining notes are on the crystal's structure and ground state.", "The gap of a halide in r²SCAN+rVV10 is typically 25 to 35% too narrow, by our tests."], "values": {"filled_shells": {"Zr 4d": {"electrons_per_atom": 2.5, "centre_eV": null, "lower_mark_eV": null, "upper_mark_eV": -1.4}, "Br 4p": {"electrons_per_atom": 5.4, "centre_eV": -1.5, "lower_mark_eV": -2.9, "upper_mark_eV": -0.3}}, "shares_within_0.3_eV_of_the_valence_band_top_percent": {"Br 4p": 99, "Zr 4d": 1, "the rest": 1}, "shares_within_0.3_eV_of_the_conduction_band_bottom_percent": {"Zr 4d": 80, "Br 4p": 16, "the rest": 4}, "shares_of_the_highest_filled_state_percent": {"Br 4p": 99, "the rest": 1}, "shares_of_the_lowest_empty_state_percent": {"Zr 4d": 83, "Br 4p": 12, "the rest": 5}}, "structure": {"cell": {"a": 6.65, "c": 6.247}, "sites": [["Li", "2c", "1/3", "2/3", 0], ["Zr", "1a", 0, 0, 0], ["Br", "6k", 0.3241, 0, 0.2428]], "relaxed_in": "r²SCAN+rVV10", "starting_structure": "a calculated one, made by putting other elements into a structure from the Materials Project or the Crystallography Open Database and relaxing it with the learned potential PET-OMat"}, "ground_state": {"method": "r²SCAN+rVV10", "program": "our DFT code", "energy_above_hull_meV_per_atom": 0, "magnetic_order": "none"}, "notes_on_the_results": {"notes": ["Part of Zr 4d lies far down, among the s bands, which pull its lower mark down to −9.6 eV, and can pull its centre too, which comes out at −2.70 eV, so neither is given as a value."]}, "run_times": {"this_property": ["Our DFT code, r²SCAN+rVV10 single point with density of states (9 atoms, 100 k-points, 900-point k-mesh for the density of states): 13 s on 16 vCPUs (Intel Xeon)."]}}